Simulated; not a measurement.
{"formula": "K2SrCu2Cl6", "space_group": "C2/m", "property": "electric field gradients and quadrupole couplings", "method": {"name": "r²SCAN+rVV10", "program": "dft", "known_error": "In our tests on 74 crystals, 83 quadrupole couplings of various elements lay typically 10% from the measured ones, and within 25% four times in five, though small ones can be far off."}, "notes": ["The gradients are for atoms at rest. Vzz is the tensor's principal value of largest size. A coupling is the size of eQVzz/h, for the isotope's tabulated quadrupole moment Q (Stone, IAEA, INDC(NDS)-0833, 2021). A site's number counts its element's sites in the structure's order.", "The remaining notes are on the crystal's structure and ground state.", "r²SCAN binds monovalent Cu in halides too weakly against divalent Cu and the metal, by 0.3 to 0.5 eV for each Cu atom in our tests against measurement. So it makes the real CuCl, CuBr and CuI unstable, and halides with less Cu too stable.", "r²SCAN+rVV10 puts Cu's and Ag's filled d levels too high, so such a compound's gap is typically 1 to 2 eV too narrow, and can close."], "structure": {"cell": {"a": 12.623, "b": 7.366, "c": 7.482, "beta": 119.84}, "sites": [["K", "4i", 0.2323, 0, 0.6958], ["Sr", "2a", 0, 0, 0], ["Cu", "4i", 0.4553, 0, 0.2998], ["Cl", "4i", 0.2533, 0, 0.1264], ["Cl", "8j", 0.0669, 0.2535, 0.3277]], "relaxed_in": "r²SCAN+rVV10", "starting_structure": "a calculated one from the Alexandria database"}, "values": {"sites": {"K": {"Vzz_1e21_V_per_m2": -0.73, "asymmetry": 0.54, "isotope": "39K", "quadrupole_coupling_size_MHz": 1.07, "highest_NQR_line_MHz": 0.56}, "Sr": {"Vzz_1e21_V_per_m2": -3.21, "asymmetry": 0.24, "isotope": "87Sr", "quadrupole_coupling_size_MHz": 23.7, "highest_NQR_line_MHz": 3.92}, "Cu": {"Vzz_1e21_V_per_m2": 11.6, "asymmetry": 0.07, "Vzz_axis": "at 79° to its shortest bond (to Cl)", "isotope": "63Cu", "quadrupole_coupling_size_MHz": 61.5, "highest_NQR_line_MHz": 30.8}, "Cl1": {"Vzz_1e21_V_per_m2": 8.62, "asymmetry": 0.14, "isotope": "35Cl", "quadrupole_coupling_size_MHz": 17.0, "highest_NQR_line_MHz": 8.54}, "Cl2": {"Vzz_1e21_V_per_m2": 6.71, "asymmetry": 0.28, "isotope": "35Cl", "quadrupole_coupling_size_MHz": 13.3, "highest_NQR_line_MHz": 6.71}}}, "ground_state": {"method": "r²SCAN+rVV10", "program": "dft", "energy_above_hull_meV_per_atom": 74, "magnetic_order": "none"}, "notes_on_the_results": {"notes": ["By Löwdin's projections, Cu's d orbitals hold 9.86 electrons, and dxy + dx²−y² − (dxz + dyz)/2 − dz² is +0.03, with z along the axis of Vzz. These counts move charge from anions to cations, so they compare only between sites with like neighbours, and to about 0.03 electron. A positive imbalance makes Vzz more positive, but uneven p orbitals, which aren't counted, often outweigh it."]}, "run_times": {"this_property": ["r²SCAN+rVV10 single point with electric field gradients (11 atoms, 5×5×5 k-mesh): 7 s on 16 vCPUs (Intel Xeon).", "r²SCAN+rVV10 single point (11 atoms, 5×5×5 k-mesh): 14 s on 16 vCPUs (Intel Xeon).", "Together these used 5.6 vCPU-minutes."]}}